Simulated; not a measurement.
{"formula": "InV2O6", "space_group": "C2", "property": "infrared spectrum", "method": {"name": "r²SCAN+U (U = 1 eV on V), from the harmonic vibrations at Γ and the Born charges, with those charges from Berry phases, and with the electronic permittivity in HSE06", "program": "dft", "known_error": "In our tests of r²SCAN on 200 measured infrared and Raman lines of 41 crystals, half of the frequencies were within 1.6% and nine in ten within 7%, soft ones worst, but no intensity was compared with a measurement; none of those tests was on a magnet."}, "notes": ["In our tests HSE06's electronic permittivity was 5% below the measured one in MnO, and 7 to 25% below PBEsol+U's in four oxides.", "By symmetry, the optical modes are 11A + 13B, seen in both Raman and infrared spectra.", "Only a few kinds of bond are examined in naming a mode's motion, so it may also stretch others.", "The lines are at their harmonic, transverse frequencies, and a negative one is imaginary. Stability away from Γ wasn't calculated. Intensities are areas, averaged over directions and for a mole of the formula as it's written. A relative one has the largest as 100. Brackets give the direction of the field that is absorbed. Only the main shares of the kinetic energy are given.", "The remaining notes are on the crystal's structure and ground state.", "r²SCAN+U can choose the wrong magnetic order, or give one to a crystal that really has none.", "A U can give moments to a compound with one d electron that really has none, as it does the metal SrVO₃, and VO₂, whose ions really pair.", "With a U, an order of the d orbitals can distort a crystal far more than it really does."], "caution": "Some of these results are doubtful; see the notes after them.", "structure": {"cell": {"a": 4.894, "b": 8.614, "c": 4.609, "beta": 91.53}, "sites": [["In", "2a", 0, 0, 0], ["V", "2b", 0, 0.3445, 0.5], ["V", "2b", 0, 0.6643, 0.5], ["O", "4c", 0.1394, 0.4908, 0.2685], ["O", "4c", 0.1798, 0.1744, 0.2826], ["O", "4c", 0.1848, 0.8215, 0.2751]], "relaxed_in": "r²SCAN+U (U = 1 eV on V)", "starting_structure": "a calculated one from the Alexandria database"}, "values": {"infrared_active_lines": 24, "strongest_line_cm-1": null, "as_calculated_for_the_unstable_structure": {"strongest_line_cm-1": 209, "its_intensity_km_per_mol": 2520, "total_intensity_km_per_mol": 14863, "highest_polar_longitudinal_frequency_cm-1": 835, "lines": [{"frequency_cm-1": -142, "symmetry": "B (⊥ b)", "relative_intensity": 45, "raman_active": true, "kinetic_energy": "V 81%, O 17%"}, {"frequency_cm-1": 141, "symmetry": "B (⊥ b)", "relative_intensity": 69, "raman_active": true, "kinetic_energy": "O 45%, In 35%, V 20%"}, {"frequency_cm-1": 191, "symmetry": "B (⊥ b)", "relative_intensity": 52, "raman_active": true, "kinetic_energy": "O 54%, In 33%"}, {"frequency_cm-1": 193, "symmetry": "A (∥ b)", "relative_intensity": 51, "raman_active": true, "kinetic_energy": "V 59%, In 30%"}, {"frequency_cm-1": 209, "symmetry": "B (⊥ b)", "relative_intensity": 9, "raman_active": true, "kinetic_energy": "In 42%, V 37%, O 21%"}, {"frequency_cm-1": 209, "symmetry": "A (∥ b)", "relative_intensity": 100, "raman_active": true, "kinetic_energy": "O 66%, In 32%"}, {"frequency_cm-1": 261, "symmetry": "A (∥ b)", "relative_intensity": 3, "raman_active": true, "kinetic_energy": "O 82%, V 18%"}, {"frequency_cm-1": 274, "symmetry": "B (⊥ b)", "relative_intensity": 21, "raman_active": true, "kinetic_energy": "O 78%, V 21%"}, {"frequency_cm-1": 326, "symmetry": "A (∥ b)", "relative_intensity": 10, "raman_active": true, "kinetic_energy": "V 68%, O 32%"}, {"frequency_cm-1": 349, "symmetry": "B (⊥ b)", "relative_intensity": 2, "raman_active": true, "kinetic_energy": "O 61%, V 26%"}, {"frequency_cm-1": 396, "symmetry": "A (∥ b)", "relative_intensity": 23, "raman_active": true, "kinetic_energy": "O 97%"}, {"frequency_cm-1": 396, "symmetry": "B (⊥ b)", "relative_intensity": 15, "raman_active": true, "kinetic_energy": "O 98%"}, {"frequency_cm-1": 404, "symmetry": "B (⊥ b)", "relative_intensity": 0, "raman_active": true, "kinetic_energy": "V 74%, O 26%"}, {"frequency_cm-1": 411, "symmetry": "A (∥ b)", "relative_intensity": 0, "raman_active": true, "kinetic_energy": "O 99%"}, {"frequency_cm-1": 456, "symmetry": "B (⊥ b)", "relative_intensity": 2, "raman_active": true, "kinetic_energy": "O 92%", "motion": "stretches V–O"}, {"frequency_cm-1": 492, "symmetry": "B (⊥ b)", "relative_intensity": 57, "raman_active": true, "kinetic_energy": "O 94%", "motion": "stretches V–O"}, {"frequency_cm-1": 508, "symmetry": "A (∥ b)", "relative_intensity": 10, "raman_active": true, "kinetic_energy": "O 97%", "motion": "stretches V–O"}, {"frequency_cm-1": 537, "symmetry": "A (∥ b)", "relative_intensity": 2, "raman_active": true, "kinetic_energy": "O 98%", "motion": "stretches V–O"}, {"frequency_cm-1": 538, "symmetry": "B (⊥ b)", "relative_intensity": 68, "raman_active": true, "kinetic_energy": "O 81%, V 19%", "motion": "stretches V–O"}, {"frequency_cm-1": 592, "symmetry": "B (⊥ b)", "relative_intensity": 3, "raman_active": true, "kinetic_energy": "O 93%", "motion": "stretches V–O"}, {"frequency_cm-1": 605, "symmetry": "A (∥ b)", "relative_intensity": 3, "raman_active": true, "kinetic_energy": "O 90%", "motion": "stretches V–O"}, {"frequency_cm-1": 647, "symmetry": "B (⊥ b)", "relative_intensity": 43, "raman_active": true, "kinetic_energy": "O 78%, V 22%", "motion": "stretches V–O"}, {"frequency_cm-1": 678, "symmetry": "A (∥ b)", "relative_intensity": 0, "raman_active": true, "kinetic_energy": "O 97%", "motion": "stretches V–O"}, {"frequency_cm-1": 742, "symmetry": "A (∥ b)", "relative_intensity": 0, "raman_active": true, "kinetic_energy": "O 99%", "motion": "stretches V–O"}]}}, "ground_state": {"method": "r²SCAN+U", "program": "dft", "energy_above_hull_meV_per_atom": 57, "magnetic_order": "ferromagnetic"}, "notes_on_the_results": {"notes": ["No line or strength counts as a value, since the structure is unstable.", "The Born charges, as means over directions and each element's atoms, are 4.23 for In, 5.96 for V and −2.69 for O. A line's dipole needn't follow from the mean Born charges, since their principal values run from 2.33 to 8.64 for V and from −4.53 to −0.95 for O.", "An imaginary frequency means that in r²SCAN+U the crystal would distort along that vibration. Moving the atoms along the vibration at 142i cm⁻¹ would lower the space group to P1.", "The remaining notes are on the crystal's structure and ground state.", "The crystal's relaxation began in space group P-31m with 9 atoms in the primitive cell, and didn't keep that symmetry."]}, "run_times": {"this_property": ["r²SCAN+U finite-difference Γ-point phonons with their ground state (9 atoms, 448 k-points, spin-polarised): 6.0 min on 16 vCPUs (AMD EPYC).", "r²SCAN+U single point with Berry-phase polarisation, 28 runs (9 atoms, 8×8×8 k-mesh, spin-polarised): 12 to 33 s each on 16 vCPUs (AMD EPYC), summing to 12 min.", "HSE06 single point (9 atoms, 90 k-points, spin-polarised): 1.9 min on 16 vCPUs (AMD EPYC).", "HSE06 DFPT permittivity and Born charges with their ground state (9 atoms, 90 k-points, further k-points of its own for the field's response, spin-polarised): 4.3 min on 16 vCPUs (AMD EPYC).", "Together these used 6.4 vCPU-hours."]}}